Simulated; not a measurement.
{"formula": "Tl2SnIBrCl2", "space_group": "I4mm", "property": "relaxed structure and formation energy", "method": {"name": "r²SCAN+rVV10", "program": "our DFT code", "known_error": "On layered crystals in our tests, it missed measured formation enthalpies by 0.08 eV per atom and volumes by 1.9% on average. Its competing phases and elements may have used any of our builds. Put on one zero, their energies agreed within 0.13 meV per atom in nine of ten, but about one magnetic run in fifty ended in another state."}, "notes": ["A learned potential took the relaxation's first steps, and DFT finished it. No distortion of lower symmetry was looked for, except any that an order of spins or orbitals brings, so the crystal may be unstable against one.", "The values with spin–orbit coupling rest on a further run, with no atom moved. All the others leave it out. In our tests on six compounds, our DFT code and VASP differed by 0.01 eV per atom on average in the coupling's effect on the formation energy.", "The hull is built from a list of measured and predicted phases of these elements, in the same method. Most of those were relaxed by a learned potential and then loosely by DFT, which in a few left the potential's cell as it was.", "Without spin–orbit coupling, which lowers free atoms of Tl, Pb, Bi and Po, the cohesive energy is too high.", "A label such as Tl1 counts that element's sites, in the structure's order.", "Our list of phases has no other structure of this formula, so none was compared.", "Without spin–orbit coupling, the gap in r²SCAN+rVV10 of a halide of Tl or Pb is typically about 10% too narrow.", "With spin–orbit coupling a gap in r²SCAN+rVV10 is usually too narrow, so it needn't be nearer the real one than the gap without."], "structure": {"cell": {"a": 5.416, "c": 17.062}, "sites": [["Tl", "2a", 0, 0, 0], ["Tl", "2a", 0, 0, 0.2687], ["Sn", "2a", 0, 0, 0.62], ["I", "2a", 0, 0, 0.806], ["Br", "2a", 0, 0, 0.4509], ["Cl", "4b", 0, 0.5, 0.1214]], "relaxed_in": "r²SCAN+rVV10", "before_relaxation": {"source": "a calculated one from the Open Quantum Materials Database", "space_group": "I4mm", "cell": {"a": 5.517, "c": 17.503}, "sites": [["Tl", "2a", 0, 0, 0], ["Tl", "2a", 0, 0, 0.2768], ["Sn", "2a", 0, 0, 0.6231], ["I", "2a", 0, 0, 0.8069], ["Br", "2a", 0, 0, 0.4553], ["Cl", "4b", 0, 0.5, 0.1238]]}}, "values": {"formation_energy_eV_per_atom": -0.943, "energy_above_hull_meV_per_atom": 69, "cohesive_energy_eV_per_atom": 2.9, "band_gap_eV": 1.5, "gap_is_direct": true, "least_direct_gap_eV": 1.5, "density_g_per_cm3": 5.34, "volume_Å3_per_atom": 35.74, "magnetic_order": "none", "formation_energy_with_spin_orbit_eV_per_atom": -0.885, "band_gap_with_spin_orbit_eV": 1.22, "least_direct_gap_with_spin_orbit_eV": 1.28, "dimensions_of_bonding": 2, "is_polar": true, "nearest_neighbours_Å": {"Sn–Cl": 2.71, "Sn–Br": 2.88, "Tl–Br": 3.11, "Sn–I": 3.17, "Tl–I": 3.31}, "neighbours": {"Tl1": "1 I at 3.31 Å", "Tl2": "1 Br at 3.11 Å", "Sn": "4 Cl at 2.71 Å, 1 Br at 2.88 Å and 1 I at 3.17 Å [SnCl₄BrI octahedron]", "I": "1 Sn at 3.17 Å and 1 Tl at 3.31 Å (Sn–I–Tl 180°)", "Br": "1 Sn at 2.88 Å and 1 Tl at 3.11 Å (Sn–Br–Tl 180°)", "Cl": "2 Sn at 2.71 Å (179° apart)"}, "shortest_distances_of_other_pairs_Å": {"Tl–Cl": 3.41}, "lowest_mixture_of_other_formulas": [{"formula": "TlSn2Cl5", "space_group": "I4/mcm", "share_of_atoms": 0.457, "formation_energy_eV_per_atom": -1.239, "structure_is_by_analogy": true}, {"formula": "TlI", "space_group": "Cmcm", "share_of_atoms": 0.286, "formation_energy_eV_per_atom": -0.724, "structure_is_from": "the Materials Project"}, {"formula": "Tl3SnBr5", "space_group": "P2_12_12_1", "share_of_atoms": 0.257, "formation_energy_eV_per_atom": -0.927, "structure_is_by_analogy": true}], "energy_above_that_mixture_meV_per_atom": 69}, "notes_on_the_results": {"notes": ["Through its 1 I, 1 Br and 4 Cl, Sn shares corners with 4 Sn (Sn–Cl–Sn 179°). That count leaves out Tl.", "The strongest bonds, judged by their lengths, form layers, and the shortest contact between those is Tl–Cl at 3.41 Å. The longer bonds between the layers would make it count as three-dimensional if all were about 0.1 Å shorter, so calling it layered says little about how firmly the layers hold.", "The formation energy is relative to hcp Tl, grey Sn, solid I₂, solid Br₂ and Cl₂ molecules.", "No moments survive from a start with parallel spins.", "The band gap is direct, at the zone-boundary point k = (0.5, 0.5, 0). Here k is in the reciprocal axes of the conventional cell."]}, "run_times": {"relaxation_and_ground_state": ["The learned potential PET-MAD, first guess at the structure, which DFT may not use (7 atoms): 13 s on 4 vCPUs (AMD EPYC).", "Our DFT code, r²SCAN+rVV10 single point, 2 runs (7 atoms): 11 s (32 k-points) and 14 s (36 k-points, spin-polarised) on 4 vCPUs (Intel Xeon).", "Our DFT code, r²SCAN+rVV10 relaxation (7 atoms, 36 k-points, 9 steps): 16 s on 4 vCPUs (AMD EPYC).", "Our DFT code, r²SCAN+rVV10 relaxation (7 atoms, 147 k-points, 5 steps): 10 s on 16 vCPUs (Intel Xeon).", "Our DFT code, r²SCAN+rVV10 single point with band energies, 4 runs (7 atoms, 36 k-points): from 12 s (bands at 5 k-points) to 23 s (bands at 50 k-points) on 4 vCPUs (Intel Xeon), summing to 62 s.", "Our DFT code, r²SCAN+rVV10+SOC single point with band energies, 2 runs (7 atoms, 32 k-points): 9 s (bands at 9 k-points) and 10 s (with a search for the band edges over many further k-points) on 16 vCPUs.", "Together these used 15 vCPU-minutes."]}}